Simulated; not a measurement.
{"formula": "YScO2(O2)", "space_group": "Cm", "property": "elastic stiffness", "method": {"name": "r²SCAN, from the stresses under strains of about 1% with the atoms relaxed, at 0 K", "program": "dft", "known_error": "In our tests of r²SCAN on semiconductors and insulators without moments, the bulk modulus was typically 6% from the measured one (167 crystals), and the shear modulus 4%, mostly too high (57)."}, "notes": ["The constants are the independent ones, in Voigt's notation, with x along a and y in the plane of a and b.", "The first three moduli are a polycrystal's, as Hill's means of Reuss's and Voigt's bounds, and they give the sound speeds and the Debye temperature. The hydrostatic bulk modulus is a single crystal's, in the limit of zero pressure. The minimum conductivity is Cahill's estimate of what vibrations alone would carry in the same solid fully disordered, at high temperature, and isn't the crystal's.", "An elastically stable crystal can still have unstable vibrations.", "The remaining notes are on the crystal's structure and ground state.", "The gap in r²SCAN is typically 20 to 30% too narrow, by our tests."], "values": {"bulk_modulus_GPa": 172, "shear_modulus_GPa": 74.7, "young_modulus_GPa": 196, "poisson_ratio": 0.31, "elastically_stable": true, "elastic_constants_GPa": {"C11": 278, "C12": 144, "C13": 119, "C22": 241, "C23": 131, "C33": 243, "C44": 97.6, "C55": 109, "C66": 72.9, "C15": -48.8, "C25": 17.1, "C35": 7.5, "C46": 10.9}, "density_g_per_cm3": 4.67, "hydrostatic_bulk_modulus_GPa": 171, "bulk_modulus_bounds_GPa": [171, 172], "shear_modulus_bounds_GPa": [68.9, 80.5], "universal_anisotropy_index": 0.85, "bulk_over_shear_modulus": 2.3, "young_moduli_along_x_y_z_GPa": [151, 131, 162], "linear_compressibilities_along_x_y_z_per_TPa": [1.72, 1.87, 2.25], "longitudinal_sound_speed_km_per_s": 7.62, "transverse_sound_speed_km_per_s": 4.0, "mean_sound_speed_km_per_s": 4.47, "debye_temperature_K": 586, "minimum_lattice_thermal_conductivity_W_per_m_K": 1.7}, "structure": {"cell": {"a": 6.687, "b": 3.558, "c": 5.945, "beta": 96.06}, "sites": [["Y", "2a", 0, 0, 0], ["Sc", "2a", 0.3608, 0, 0.4551], ["O", "2a", 0.038, 0, 0.3874], ["O", "2a", 0.3278, 0, 0.0969], ["O", "2a", 0.5855, 0, 0.7637], ["O", "2a", 0.7762, 0, 0.6639]], "relaxed_in": "r²SCAN", "starting_structure": "a calculated one from the Alexandria database"}, "ground_state": {"method": "r²SCAN", "program": "dft", "energy_above_hull_meV_per_atom": 76, "magnetic_order": "none"}, "run_times": {"this_property": ["r²SCAN relaxation in a fixed cell for the elastic constants, 7 runs (6 atoms, 288 k-points): from 15 s to 95 s (both of those: 5 steps) on 4 vCPUs, summing to 4.5 min.", "r²SCAN relaxation in a fixed cell for the elastic constants (6 atoms, 288 k-points, 5 steps): 12 s on 16 vCPUs (AMD EPYC).", "Together these used 21 vCPU-minutes."]}}